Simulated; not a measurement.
{"formula": "Ba2Sr8Mg", "space_group": "P4/mmm", "property": "orbital make-up of the electronic states", "method": {"name": "r²SCAN, with Löwdin's projections of the states", "program": "our DFT code", "known_error": "In our tests on 61 crystals, our DFT code and VASP agreed within 0.05 eV on a centre and 1 point on a share nine times in ten, but another choice of orbitals often changes a share by 10 to 60% of itself, and typically moves a centre by 0.1 eV, or by 0.3 for an early metal's d and 0.7 for a metal's p."}, "notes": ["Our DFT code projects the states on free atoms' orbitals, made orthogonal by Löwdin's method, and our own script averages over energy, so counts and shares are approximate.", "A shell's centre is the mean energy of the middle 80% of its filled states, over all its element's atoms, and its marks are the means around their 10% and 90% points. Its count includes its share of the bonds, so a formally empty shell has one too.", "Energies are from the Fermi level, and states are counted down to −17 eV. A shell may have gaps between its marks, so its centre is a mean and needn't be a level. Weight in a distant band can pull a mark far out, and the centre too.", "Densities of states are of both spins, and are converged to about 5%, except beside narrow peaks and in dips. Those at the Fermi level are averaged over about 0.1 eV, so beside a steep edge they take in its tail.", "The rest of the states lies in shells that aren't named, such as most elements' outer s, or in no orbital, as between the atoms. Most metals' empty p shells aren't projected on, so their neighbours' counts and shares take in part of that weight.", "The empty d shells of Ba and Sr are projected on for the shares, and not for the counts.", "The d shells of Ba and Sr are wide enough to take in part of the neighbours' states, so their weight at the Fermi level can be too high.", "These states are calculated without spin–orbit coupling, which would split Ba 5p."], "caution": "The crystal's structure or ground state is in some doubt; see the notes after the results.", "values": {"filled_shells": {"Ba 5p": {"electrons_per_atom": 6.0, "centre_eV": -14.65, "lower_mark_eV": -14.7, "upper_mark_eV": -14.6}}, "states_at_the_fermi_level_per_eV_per_atom": 0.45, "mean_states_per_eV_per_atom_in_ranges_from_the_fermi_level": {"−1.5 to 0 eV": 0.88, "−0.3 to 0 eV": 0.86, "0 to 0.3 eV": 0.49, "0 to 1.5 eV": 1.51}, "shares_at_the_fermi_level_percent": {"Sr 4d": 63, "Ba 5d": 11, "the rest": 26}, "states_at_the_fermi_level_per_eV_per_atom_of_its_element": {"Ba 5d": 0.28, "Sr 4d": 0.39}}, "structure": {"cell": {"a": 5.895, "c": 17.769}, "sites": [["Ba", "2g", 0, 0, 0.3077], ["Sr", "2e", 0, 0.5, 0.5], ["Sr", "2h", 0.5, 0.5, 0.3094], ["Sr", "4i", 0, 0.5, 0.1176], ["Mg", "1a", 0, 0, 0]], "relaxed_in": "r²SCAN", "starting_structure": "a calculated one from the Alexandria database"}, "ground_state": {"method": "r²SCAN", "program": "our DFT code", "energy_above_hull_meV_per_atom": 54, "magnetic_order": "antiferromagnetic", "kind_of_order_is_decided_in_this_method": false}, "notes_on_the_results": {"notes": ["Within 1.5 eV of the Fermi level the density of states, per eV and atom and averaged over about 0.1 eV, is highest (2.06) at +0.75 eV. Within 1.5 eV of the Fermi level it is lowest (0.37) at +0.10 eV.", "The remaining notes are on the crystal's structure and ground state.", "The magnetic order is undecided, since the orders that were compared may have ended in different structures or states. DFT often gives a metal weak moments that the real one lacks, so this one's may not be real."]}, "run_times": {"this_property": ["Our DFT code, r²SCAN single point with density of states, 6 runs (22 atoms, 363-point k-mesh for the density of states, spin-polarised): from 4.7 min (243 k-points) to 16 min (108 k-points) on 16 vCPUs (Intel Xeon), summing to 54 min.", "Of these, the runs added for the analysis of the shells (methods run: r²SCAN) used 7.9 vCPU-hours.", "Of these, the runs added for the analysis of the Fermi level (methods run: r²SCAN) used 6.6 vCPU-hours.", "A calculation may also rest on runs that weren't added for it."]}}